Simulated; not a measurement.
{"formula": "LaPd4In2Al", "space_group": "R-3m", "property": "Bader charges", "method": {"name": "r²SCAN, with Bader's analysis of the density", "program": "our DFT code", "known_error": "In our tests on over 100 crystals, our DFT code's and VASP's mean charges of an element differed by 0.01 e in the median, and by about 0.3 e at most, in perchlorates, where our DFT code's match a calculation with all the electrons."}, "notes": ["Sites are numbered by element in the order of the structure's list, and are given only where an element's atoms differ by 0.05 e or more.", "A Bader charge is not an oxidation state: in a salt it's usually smaller, and in an alloy it also counts how the atoms share the space.", "Our own script averages the atoms' charges, and gives any maximum of the density on a bond between two like atoms of a non-metal or metalloid to those atoms.", "Electrons between the atoms, as in an electride, count as an atom's unless the density has a maximum there."], "structure": {"cell": {"a": 4.498, "c": 26.529}, "sites": [["La", "3a", 0, 0, 0], ["Pd", "6c", 0, 0, 0.137], ["Pd", "6c", 0, 0, 0.4045], ["In", "6c", 0, 0, 0.2413], ["Al", "3b", 0, 0, 0.5]], "relaxed_in": "r²SCAN", "starting_structure": "a calculated one from the Alexandria database"}, "values": {"mean_charges_e": {"La": 1.6, "Pd": -1.03, "In": 0.44, "Al": 1.66}, "charges_of_unlike_sites_e": {"Pd1": -0.88, "Pd2": -1.19}, "mean_basin_volumes_Å3": {"La": 22.9, "Pd": 21.9, "In": 18.4, "Al": 7.7}}, "ground_state": {"method": "r²SCAN", "program": "our DFT code", "energy_above_hull_meV_per_atom": 76, "magnetic_order": "none"}, "run_times": {"this_property": ["Our DFT code, r²SCAN single point with Bader charges (8 atoms, 722 k-points): 56 s on 4 vCPUs (Intel Xeon)."]}}